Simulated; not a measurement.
{"formula": "Gd4CoCd", "space_group": "F-43m", "property": "magnetic moments under pressure", "method": {"name": "r²SCAN, from cells of slightly less and more volume with the shape and atoms relaxed, at 0 K", "program": "dft", "known_error": "In our tests of r²SCAN on three strongly magnetic metals, the net moment's fall with pressure was within 12% of the measured one in two of them, but three times too small in YFe₂, and in 29 crystals whose d ln m/d ln V was 1 or more, another meta-GGA found no magnetic order in half, and typically differed by a factor of two in the rest."}, "notes": ["The remaining notes are on the crystal's structure and ground state.", "r²SCAN can give a metal moments that are too large, or that the real one lacks, and can choose the wrong order."], "caution": "The crystal's structure or ground state is in some doubt; see the notes after the results.", "structure": {"cell": {"a": 13.612}, "sites": [["Gd", "16e", 0.0963, 0.0963, 0.0963], ["Gd", "24f", 0.3123, 0, 0], ["Gd", "24g", 0.5598, 0.25, 0.25], ["Co", "16e", 0.8894, 0.8894, 0.8894], ["Cd", "16e", 0.3293, 0.3293, 0.3293]], "relaxed_in": "r²SCAN", "starting_structure": "a calculated one from the Open Quantum Materials Database"}, "values": {"log_moment_slope_with_log_volume": 0.27, "hydrostatic_bulk_modulus_GPa": 49.8}, "ground_state": {"method": "r²SCAN", "program": "dft", "energy_above_hull_meV_per_atom": 0, "magnetic_order": "antiferromagnetic"}, "notes_on_the_results": {"notes": ["With 2% less and more volume (steps of 0.02 in ln V), and the shape and atoms relaxed, in the same magnetic order, the pressure changes by +1.03 and −0.96 GPa, which is a bulk modulus of 49.8 GPa.", "The integral of the spin density's size, which is 5.49 μB per atom, changes by −0.54% when squeezed and by +0.54% when stretched, so d ln m/d ln V is 0.27.", "The remaining notes are on the crystal's structure and ground state.", "In its magnetic order, a distortion strains the crystal by up to 0.8% and shifts atoms by up to 0.05 Å, which is averaged out in the structure that is given."]}, "run_times": {"this_property": ["r²SCAN relaxation in a fixed cell, 5 runs (48 atoms, 108 k-points, spin-polarised): from 6.3 min (3 steps) to 13 min (5 steps) on 16 vCPUs, summing to 45 min."]}}